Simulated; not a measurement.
{"formula": "Pr4O4(PO4)Cl", "space_group": "Pmn2_1", "property": "lattice thermal conductivity", "of": {"temperature_K": 600}, "method": {"name": "the phonons' Boltzmann equation with three-phonon, four-phonon and isotope scattering, and wave-like tunnelling between branches, on forces from r²SCAN", "program": "Our DFT code, phono3py 4.13 and FourPhonon 1.3, with our own scripts for the force constants", "known_error": "In our tests near 300 K, some in PBEsol, crystals that were too anharmonic for this method or had imaginary modes came out at 0.3 to 4 times the measured value."}, "notes": ["The crystal is taken as perfectly ordered, and any mixing of its elements on one kind of site, as in a solid solution, would usually lower the conductivity, and greatly if their masses differ widely.", "An element's sites are numbered in the order in which the structure lists them.", "Wavevectors q are in the reciprocal axes of the conventional cell.", "Our tests of these vibrations against measurement had no crystal with a partly filled 4f shell in the core.", "The remaining notes are on the crystal's structure and ground state.", "Pr is calculated as trivalent, with its 4f electrons held in the core, so their moment and levels are left out. Its PAW file is pslibrary's, regenerated with an added f projector that was set by agreement with VASP.", "Pr's filled 4f level can really lie above the anions' bands, and narrow the gap greatly.", "The gap in r²SCAN is usually too narrow, unless a real 4f level lies inside it."], "caution": "Some of these results are doubtful; see the notes after them.", "structure": {"cell": {"a": 13.161, "b": 5.824, "c": 5.885}, "sites": [["Pr", "4b", 0.1599, 0.0116, 0], ["Pr", "4b", 0.1668, 0.4927, 0.4717], ["P", "2a", 0, 0.5271, 0.9393], ["O", "2a", 0, 0.4392, 0.69], ["O", "2a", 0, 0.7919, 0.9326], ["O", "4b", 0.0944, 0.4359, 0.064], ["O", "4b", 0.2335, 0.7548, 0.7406], ["O", "4b", 0.2531, 0.7589, 0.2329], ["Cl", "2a", 0, -0.0221, 0.4057]], "relaxed_in": "r²SCAN", "starting_structure": "a calculated one from the Materials Project"}, "values": {"conductivity_W_per_m_K": null}, "ground_state": {"method": "r²SCAN", "program": "our DFT code", "energy_above_hull_meV_per_atom": 2, "magnetic_order_without_4f_moments": "none"}, "notes_on_the_results": {"notes": ["The conductivity isn't settled, since at 600 K the calculated widths of its phonons are on average 17.4% of their frequencies, counting none as over 100%, and we trust this perturbation theory only up to 8%. The fitted force constants give no imaginary phonon.", "The solution itself came to 0.84 W/(m K), as a mean over directions. That and the figures below may be far off, and count as no values. In our tests, crystals that were too anharmonic mostly came out at 0.4 to 0.9 times their measured conductivities, but CuI at 4 times. The force constants were fitted to the forces in 70 randomly displaced supercells, with Born charges found by perturbation theory in our DFT code with r²SCAN.", "By direction, the solution came to 0.58 W/(m K) along a, 0.94 along b and 1.02 along c.", "The heat capacity is 2.37 MJ/(m³ K). In displacements as large as classical thermal motion's, the cubic forces are 20% of the harmonic ones. The strongest bonds set that figure, which says little of a loosely held atom. Over all the modes, most of which carry little heat, the phonons' widths are on average 17.4% of their frequencies. Four-phonon collisions make 17% of the scattering of those that carry the heat.", "Half of the heat is carried by phonons below 298 cm⁻¹, and nine tenths below 469, in a spectrum that reaches 1074 and whose widest gap runs from 596 to 938. Half is carried by free paths of over 0.57 nm, in modes that hold 6.8% of the heat capacity. Half is carried by phonons that are faster than 1.9 km/s, and half by those that live longer than 0.30 ps. These medians follow whichever modes still carry the heat, so more scattering can raise them.", "By frequency, in steps of 100 cm⁻¹ from zero, the shares of the heat are 29, 17, 4, 27, 16 and 5%, with 1% above 600. By branch, counted from the lowest at each wavevector, the first 6 carry 7, 11, 1, 2, 2 and 1%, and the other 78 together 76%.", "These are the 8 modes with the largest shares of the heat on this mesh of 189 wavevectors, each with its number of equivalent wavevectors, its frequency, speed and lifetime, and their joint share: branch 2 at q = (0, 0, 1/7), ×2, 26 cm⁻¹, 3.1 km/s, 6.7 ps, 4.1%; branch 1 at q = (1/3, 0, 1/7), ×4, 30 cm⁻¹, 2.6 km/s, 2.4 ps, 1.8%; branch 2 at q = (1/3, 0, 1/7), ×4, 31 cm⁻¹, 2.6 km/s, 2.2 ps, 1.7%; branch 2 at q = (1/3, 1/9, 0), ×4, 28 cm⁻¹, 2.4 km/s, 2.6 ps, 1.6%; branch 2 at q = (0, 1/9, 0), ×2, 20 cm⁻¹, 3.1 km/s, 3.3 ps, 1.4%; branch 1 at q = (1/3, 1/9, 0), ×4, 24 cm⁻¹, 2.2 km/s, 2.4 ps, 1.3%; branch 1 at q = (1/3, 1/9, 1/7), ×8, 32 cm⁻¹, 2.1 km/s, 1.5 ps, 1.3%; branch 1 at q = (1/3, 0, 0), ×2, 18 cm⁻¹, 2.0 km/s, 4.1 ps, 1.2%. The modes nearest Γ also stand for the longer waves that the mesh misses, so their shares, and those of the lowest frequencies, depend on the mesh. The four-phonon rates are sampled at random, so the lifetime and share of a mode that is scattered mostly that way can be far off.", "It would be 14% higher without four-phonon scattering, the same with one isotope of each element, and the same by relaxation times, which treat every collision as resisting the flow. Tunnelling between modes gives 65% of it, or 0.54 W/(m K), which is left out of the shares of the heat above. Our own correction for the longest sound waves, which phono3py's mesh samples poorly, gives 3% of the conductivity. In grains of 100 nm, whose walls scatter every phonon, it is 0.84 W/(m K), or 100% as much. That includes 0.54 W/(m K) of tunnelling, which was calculated again with the walls' scattering added to the modes' widths. Of the heat in those grains, tunnelling aside, half is carried below 301 cm⁻¹ and nine tenths below 471, and the lowest three branches carry 18%. With tunnelling, the conductivity within such a grain is 0.57 W/(m K) along a, 0.94 along b and 1.00 along c. Tunnelling isn't calculated again for the mean values without four-phonon scattering and with one isotope of each element, but is held at 0.54 W/(m K).", "By the fitted force constants, the lowest optical mode at Γ is 37 cm⁻¹, moving the atoms mostly along b, with 75% of its kinetic energy on Pr (40% on Pr2 and 36% on Pr1), 14% on Cl and 11% on O; and the lowest mode of the waves that double the cell, at q = (0, 1/2, 0), is 14 cm⁻¹, moving the atoms mostly along a, with 68% of its kinetic energy on Cl and 26% on Pr (16% on Pr2). Under 40 cm⁻¹ the fit can be off by tens of cm⁻¹, and can hide a weak instability. A mode can be low because its atoms are heavy, so these shares needn't show which atom is held most loosely.", "At 600 K its phonons are strongly damped. Heat then also shifts their frequencies, which is left out, and can change the value by a third or more. The 4f levels of Pr, which scatter phonons and hold heat in a real crystal, are left out.", "In its harmonic spectrum, by frozen waves, a mode at Γ or on the zone's boundary is too soft, beside the calculation's noise, to be sure of its frequency or that it's real.", "The remaining notes are on the crystal's structure and ground state.", "The crystal's relaxation moved far from the starting structure."]}, "run_times": {"this_property": ["Drawing of randomly displaced supercells: 3 s on 4 vCPUs (Intel Xeon).", "Our DFT code, r²SCAN single point, 68 runs: from 11 s (84 atoms, 3 k-points) to 52 s (140 atoms, 6 k-points) on 16 vCPUs, summing to 27 min.", "Our DFT code, r²SCAN single point, 6 runs (84 atoms, 2 k-points): 26 to 30 s each on 4 vCPUs (AMD EPYC), summing to 2.8 min.", "Our DFT code, r²SCAN DFPT permittivity and Born charges with their ground state (28 atoms, 24 k-points, 96-point k-mesh for the field's response in a reduced basis): 4.2 min on 16 vCPUs (AMD EPYC).", "phono3py and FourPhonon, phonon Boltzmann transport with three-phonon scattering and randomly sampled four-phonon processes, after a fit of force constants to given forces (28 atoms, 189 three-phonon q-points): 11 min on 16 vCPUs (AMD EPYC).", "Together these used 11 vCPU-hours."]}}